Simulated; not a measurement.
{"formula": "SrFe3O(PO4)3", "space_group": "P2_1/m", "property": "shifts of the vibrations at Γ with pressure", "method": {"name": "harmonic modes at Γ, from force constants by displacements in r²SCAN+U, in cells with 2% less and more volume, with the shape and atoms relaxed, in the same magnetic order", "program": "The DFT code, with our own scripts for the modes and their slopes", "known_error": "We haven't tested a magnet's slopes against measurement, but in 14 insulators without moments, half of 62 measured slopes, all under 10 cm⁻¹ per GPa, were met within 0.4."}, "notes": ["A Grüneisen parameter is −d ln ν/d ln V, and a slope is that times the frequency over the bulk modulus, both at zero pressure and 0 K.", "In our tests, two codes' Grüneisen parameters differed by up to 0.15 for lines above 170 cm⁻¹, and mostly by up to 0.4 for those from 90 to 150, and none under 90 was compared. For a line near 90 cm⁻¹ that pressure softens fast, they were −5.9 and −4.4.", "Polar modes are taken at their transverse frequencies.", "The cell's angles change too, so the axes' changes needn't add up to the volume's.", "The remaining notes are on the crystal's structure and ground state.", "In our tests on oxides, the gap in r²SCAN with a U missed measured ones by 0.5 eV on average, and was about as often too wide as too narrow.", "r²SCAN+U can choose the wrong magnetic order, or give one to a crystal that really has none."], "caution": "The crystal's structure or ground state is in some doubt; see the notes after the results.", "values": {"highest_mode_slope_cm-1_per_GPa": 3.4, "highest_mode_gruneisen_parameter": 0.25, "least_gruneisen_parameter_of_modes_from_50_cm-1": -4.7, "modes": [{"frequency_cm-1": 64, "symmetry": "Bg", "allowed_in": "Raman", "gruneisen_parameter": -4.7, "slope_cm-1_per_GPa": -3.4, "kinetic_energy_and_motion": "O 92%; turns PO₄ groups"}, {"frequency_cm-1": 80, "symmetry": "Bu", "allowed_in": "infrared", "gruneisen_parameter": 1.7, "slope_cm-1_per_GPa": 1.6, "kinetic_energy_and_motion": "O 42%, Fe 31%, P 19%"}, {"frequency_cm-1": 81, "symmetry": "Au", "allowed_in": "infrared", "gruneisen_parameter": -1.1, "slope_cm-1_per_GPa": -1.0, "kinetic_energy_and_motion": "O 43%, Sr 35%"}, {"frequency_cm-1": 87, "symmetry": "Bg", "allowed_in": "Raman", "gruneisen_parameter": -0.6, "slope_cm-1_per_GPa": -0.6, "kinetic_energy_and_motion": "Sr 63%, O 29%"}, {"frequency_cm-1": 89, "symmetry": "Ag", "allowed_in": "Raman", "gruneisen_parameter": 0.5, "slope_cm-1_per_GPa": 0.5, "kinetic_energy_and_motion": "O 35%, Sr 35%, Fe 17%"}, {"frequency_cm-1": 110, "symmetry": "Au", "allowed_in": "infrared", "gruneisen_parameter": -0.9, "slope_cm-1_per_GPa": -1.1, "kinetic_energy_and_motion": "O 68%, Fe 31%; turns PO₄ groups"}, {"frequency_cm-1": 111, "symmetry": "Bg", "allowed_in": "Raman", "gruneisen_parameter": 0.6, "slope_cm-1_per_GPa": 0.8, "kinetic_energy_and_motion": "O 53%, Fe 29%, P 17%"}, {"frequency_cm-1": 111, "symmetry": "Ag", "allowed_in": "Raman", "gruneisen_parameter": 1.4, "slope_cm-1_per_GPa": 1.7, "kinetic_energy_and_motion": "O 46%, Sr 36%"}, {"frequency_cm-1": 116, "symmetry": "Ag", "allowed_in": "Raman", "gruneisen_parameter": 0.3, "slope_cm-1_per_GPa": 0.3, "kinetic_energy_and_motion": "Sr 51%, O 28%"}, {"frequency_cm-1": 124, "symmetry": "Ag", "allowed_in": "Raman", "gruneisen_parameter": 0.8, "slope_cm-1_per_GPa": 1.2, "kinetic_energy_and_motion": "O 48%, Sr 20%, Fe 18%"}, {"frequency_cm-1": 125, "symmetry": "Bu", "allowed_in": "infrared", "gruneisen_parameter": 0.2, "slope_cm-1_per_GPa": 0.3, "kinetic_energy_and_motion": "Sr 60%, Fe 17%, O 16%"}, {"frequency_cm-1": 126, "symmetry": "Au", "allowed_in": "infrared", "gruneisen_parameter": -0.1, "slope_cm-1_per_GPa": -0.1, "kinetic_energy_and_motion": "O 35%, Fe 34%, Sr 25%"}, {"frequency_cm-1": 129, "symmetry": "Bu", "allowed_in": "infrared", "gruneisen_parameter": 0.9, "slope_cm-1_per_GPa": 1.4, "kinetic_energy_and_motion": "O 47%, Sr 23%, Fe 23%"}, {"frequency_cm-1": 133, "symmetry": "Bg", "allowed_in": "Raman", "gruneisen_parameter": -0.1, "slope_cm-1_per_GPa": -0.1, "kinetic_energy_and_motion": "O 68%, P 17%"}, {"frequency_cm-1": 141, "symmetry": "Au", "allowed_in": "infrared", "gruneisen_parameter": 0.5, "slope_cm-1_per_GPa": 0.8, "kinetic_energy_and_motion": "Fe 92%"}, {"frequency_cm-1": 147, "symmetry": "Au", "allowed_in": "infrared", "gruneisen_parameter": 1.0, "slope_cm-1_per_GPa": 1.7, "kinetic_energy_and_motion": "Fe 53%, O 34%"}, {"frequency_cm-1": 149, "symmetry": "Bu", "allowed_in": "infrared", "gruneisen_parameter": 0.8, "slope_cm-1_per_GPa": 1.3, "kinetic_energy_and_motion": "O 56%, Sr 24%"}, {"frequency_cm-1": 154, "symmetry": "Bg", "allowed_in": "Raman", "gruneisen_parameter": 1.0, "slope_cm-1_per_GPa": 1.8, "kinetic_energy_and_motion": "Fe 43%, O 40%"}, {"frequency_cm-1": 154, "symmetry": "Ag", "allowed_in": "Raman", "gruneisen_parameter": 0.1, "slope_cm-1_per_GPa": 0.2, "kinetic_energy_and_motion": "O 50%, Fe 25%, P 22%; shifts PO₄ groups"}, {"frequency_cm-1": 163, "symmetry": "Bu", "allowed_in": "infrared", "gruneisen_parameter": 1.5, "slope_cm-1_per_GPa": 2.7, "kinetic_energy_and_motion": "O 38%, Sr 31%, Fe 20%"}, {"frequency_cm-1": 169, "symmetry": "Ag", "allowed_in": "Raman", "gruneisen_parameter": 0.3, "slope_cm-1_per_GPa": 0.6, "kinetic_energy_and_motion": "O 69%"}, {"frequency_cm-1": 176, "symmetry": "Au", "allowed_in": "infrared", "gruneisen_parameter": 0.22, "slope_cm-1_per_GPa": 0.4, "kinetic_energy_and_motion": "Fe 46%, O 37%, P 16%"}, {"frequency_cm-1": 177, "symmetry": "Ag", "allowed_in": "Raman", "gruneisen_parameter": 1.04, "slope_cm-1_per_GPa": 2.1, "kinetic_energy_and_motion": "O 46%, Fe 28%, P 16%"}, {"frequency_cm-1": 181, "symmetry": "Bg", "allowed_in": "Raman", "gruneisen_parameter": -0.86, "slope_cm-1_per_GPa": -1.8, "kinetic_energy_and_motion": "O 87%; turns PO₄ groups"}, {"frequency_cm-1": 185, "symmetry": "Au", "allowed_in": "infrared", "gruneisen_parameter": 0.03, "slope_cm-1_per_GPa": 0.1, "kinetic_energy_and_motion": "O 75%, Fe 20%; turns PO₄ groups"}, {"frequency_cm-1": 193, "symmetry": "Bu", "allowed_in": "infrared", "gruneisen_parameter": 0.55, "slope_cm-1_per_GPa": 1.2, "kinetic_energy_and_motion": "O 60%, Fe 23%"}, {"frequency_cm-1": 199, "symmetry": "Bu", "allowed_in": "infrared", "gruneisen_parameter": 1.21, "slope_cm-1_per_GPa": 2.7, "kinetic_energy_and_motion": "O 60%, Fe 30%"}, {"frequency_cm-1": 201, "symmetry": "Ag", "allowed_in": "Raman", "gruneisen_parameter": 0.82, "slope_cm-1_per_GPa": 1.9, "kinetic_energy_and_motion": "O 52%, Fe 22%"}, {"frequency_cm-1": 203, "symmetry": "Ag", "allowed_in": "Raman", "gruneisen_parameter": 0.74, "slope_cm-1_per_GPa": 1.7, "kinetic_energy_and_motion": "O 65%"}, {"frequency_cm-1": 207, "symmetry": "Bu", "allowed_in": "infrared", "gruneisen_parameter": 0.9, "slope_cm-1_per_GPa": 2.1, "kinetic_energy_and_motion": "O 51%, Fe 29%, P 15%"}, {"frequency_cm-1": 215, "symmetry": "Bg", "allowed_in": "Raman", "gruneisen_parameter": 0.39, "slope_cm-1_per_GPa": 0.9, "kinetic_energy_and_motion": "O 74%"}, {"frequency_cm-1": 216, "symmetry": "Au", "allowed_in": "infrared", "gruneisen_parameter": 0.48, "slope_cm-1_per_GPa": 1.2, "kinetic_energy_and_motion": "O 84%; turns PO₄ groups"}, {"frequency_cm-1": 219, "symmetry": "Bu", "allowed_in": "infrared", "gruneisen_parameter": 0.48, "slope_cm-1_per_GPa": 1.2, "kinetic_energy_and_motion": "O 51%, Fe 32%"}, {"frequency_cm-1": 228, "symmetry": "Au", "allowed_in": "infrared", "gruneisen_parameter": 0.87, "slope_cm-1_per_GPa": 2.3, "kinetic_energy_and_motion": "O 83%; turns PO₄ groups"}, {"frequency_cm-1": 231, "symmetry": "Ag", "allowed_in": "Raman", "gruneisen_parameter": 1.05, "slope_cm-1_per_GPa": 2.8, "kinetic_energy_and_motion": "Fe 53%, O 33%"}, {"frequency_cm-1": 244, "symmetry": "Bg", "allowed_in": "Raman", "gruneisen_parameter": 0.17, "slope_cm-1_per_GPa": 0.5, "kinetic_energy_and_motion": "O 74%, Fe 25%"}, {"frequency_cm-1": 247, "symmetry": "Au", "allowed_in": "infrared", "gruneisen_parameter": 0.65, "slope_cm-1_per_GPa": 1.8, "kinetic_energy_and_motion": "O 62%, Fe 35%"}, {"frequency_cm-1": 250, "symmetry": "Au", "allowed_in": "infrared", "gruneisen_parameter": 1.31, "slope_cm-1_per_GPa": 3.7, "kinetic_energy_and_motion": "O 53%, Fe 36%"}, {"frequency_cm-1": 252, "symmetry": "Bg", "allowed_in": "Raman", "gruneisen_parameter": 1.01, "slope_cm-1_per_GPa": 2.9, "kinetic_energy_and_motion": "O 82%"}, {"frequency_cm-1": 258, "symmetry": "Bu", "allowed_in": "infrared", "gruneisen_parameter": 1.09, "slope_cm-1_per_GPa": 3.2, "kinetic_energy_and_motion": "Fe 84%"}, {"frequency_cm-1": 266, "symmetry": "Ag", "allowed_in": "Raman", "gruneisen_parameter": 1.77, "slope_cm-1_per_GPa": 5.3, "kinetic_energy_and_motion": "O 72%, P 19%; shifts PO₄ groups"}, {"frequency_cm-1": 279, "symmetry": "Bu", "allowed_in": "infrared", "gruneisen_parameter": 0.94, "slope_cm-1_per_GPa": 3.0, "kinetic_energy_and_motion": "O 71%"}, {"frequency_cm-1": 281, "symmetry": "Ag", "allowed_in": "Raman", "gruneisen_parameter": 0.99, "slope_cm-1_per_GPa": 3.1, "kinetic_energy_and_motion": "O 46%, Fe 39%, P 15%"}, {"frequency_cm-1": 287, "symmetry": "Ag", "allowed_in": "Raman", "gruneisen_parameter": 1.66, "slope_cm-1_per_GPa": 5.4, "kinetic_energy_and_motion": "O 66%, P 19%; shifts PO₄ groups"}, {"frequency_cm-1": 300, "symmetry": "Bu", "allowed_in": "infrared", "gruneisen_parameter": 0.28, "slope_cm-1_per_GPa": 0.9, "kinetic_energy_and_motion": "O 54%, Fe 30%"}, {"frequency_cm-1": 307, "symmetry": "Bu", "allowed_in": "infrared", "gruneisen_parameter": 0.85, "slope_cm-1_per_GPa": 3.0, "kinetic_energy_and_motion": "O 53%, Fe 41%"}, {"frequency_cm-1": 315, "symmetry": "Au", "allowed_in": "infrared", "gruneisen_parameter": 1.57, "slope_cm-1_per_GPa": 5.6, "kinetic_energy_and_motion": "O 82%; turns PO₄ groups"}, {"frequency_cm-1": 315, "symmetry": "Ag", "allowed_in": "Raman", "gruneisen_parameter": 0.73, "slope_cm-1_per_GPa": 2.6, "kinetic_energy_and_motion": "O 64%, Fe 27%"}, {"frequency_cm-1": 318, "symmetry": "Bg", "allowed_in": "Raman", "gruneisen_parameter": 1.33, "slope_cm-1_per_GPa": 4.8, "kinetic_energy_and_motion": "O 85%; turns PO₄ groups"}, {"frequency_cm-1": 318, "symmetry": "Bu", "allowed_in": "infrared", "gruneisen_parameter": 0.84, "slope_cm-1_per_GPa": 3.0, "kinetic_energy_and_motion": "Fe 56%, O 40%"}, {"frequency_cm-1": 325, "symmetry": "Bu", "allowed_in": "infrared", "gruneisen_parameter": 1.23, "slope_cm-1_per_GPa": 4.5, "kinetic_energy_and_motion": "O 62%, Fe 27%; stretches Fe–O"}, {"frequency_cm-1": 329, "symmetry": "Ag", "allowed_in": "Raman", "gruneisen_parameter": 1.07, "slope_cm-1_per_GPa": 4.0, "kinetic_energy_and_motion": "O 64%, Fe 33%; stretches Fe–O"}, {"frequency_cm-1": 330, "symmetry": "Bu", "allowed_in": "infrared", "gruneisen_parameter": 1.65, "slope_cm-1_per_GPa": 6.2, "kinetic_energy_and_motion": "Fe 48%, O 47%"}, {"frequency_cm-1": 333, "symmetry": "Ag", "allowed_in": "Raman", "gruneisen_parameter": 0.8, "slope_cm-1_per_GPa": 3.0, "kinetic_energy_and_motion": "O 55%, Fe 40%"}, {"frequency_cm-1": 334, "symmetry": "Au", "allowed_in": "infrared", "gruneisen_parameter": 0.44, "slope_cm-1_per_GPa": 1.7, "kinetic_energy_and_motion": "O 90%; bends PO₄ groups"}, {"frequency_cm-1": 344, "symmetry": "Bg", "allowed_in": "Raman", "gruneisen_parameter": 1.14, "slope_cm-1_per_GPa": 4.5, "kinetic_energy_and_motion": "O 83%, Fe 16%"}, {"frequency_cm-1": 354, "symmetry": "Au", "allowed_in": "infrared", "gruneisen_parameter": 0.36, "slope_cm-1_per_GPa": 1.4, "kinetic_energy_and_motion": "O 96%; bends PO₄ groups"}, {"frequency_cm-1": 361, "symmetry": "Au", "allowed_in": "infrared", "gruneisen_parameter": 1.36, "slope_cm-1_per_GPa": 5.6, "kinetic_energy_and_motion": "O 71%, Fe 24%; stretches Fe–O"}, {"frequency_cm-1": 370, "symmetry": "Bg", "allowed_in": "Raman", "gruneisen_parameter": 0.84, "slope_cm-1_per_GPa": 3.5, "kinetic_energy_and_motion": "O 80%, Fe 18%; stretches Fe–O"}, {"frequency_cm-1": 371, "symmetry": "Bu", "allowed_in": "infrared", "gruneisen_parameter": 1.2, "slope_cm-1_per_GPa": 5.1, "kinetic_energy_and_motion": "Fe 75%, O 23%"}, {"frequency_cm-1": 375, "symmetry": "Au", "allowed_in": "infrared", "gruneisen_parameter": 1.09, "slope_cm-1_per_GPa": 4.6, "kinetic_energy_and_motion": "O 84%, Fe 15%; stretches Fe–O"}, {"frequency_cm-1": 377, "symmetry": "Bg", "allowed_in": "Raman", "gruneisen_parameter": 0.67, "slope_cm-1_per_GPa": 2.9, "kinetic_energy_and_motion": "O 86%; bends PO₄ groups"}, {"frequency_cm-1": 388, "symmetry": "Bg", "allowed_in": "Raman", "gruneisen_parameter": 0.82, "slope_cm-1_per_GPa": 3.6, "kinetic_energy_and_motion": "O 85%"}, {"frequency_cm-1": 391, "symmetry": "Au", "allowed_in": "infrared", "gruneisen_parameter": 0.68, "slope_cm-1_per_GPa": 3.0, "kinetic_energy_and_motion": "O 86%; stretches Fe–O"}, {"frequency_cm-1": 406, "symmetry": "Bg", "allowed_in": "Raman", "gruneisen_parameter": 0.29, "slope_cm-1_per_GPa": 1.4, "kinetic_energy_and_motion": "O 98%; bends PO₄ groups"}, {"frequency_cm-1": 412, "symmetry": "Au", "allowed_in": "infrared", "gruneisen_parameter": 0.47, "slope_cm-1_per_GPa": 2.2, "kinetic_energy_and_motion": "O 91%; bends PO₄ groups"}, {"frequency_cm-1": 441, "symmetry": "Ag", "allowed_in": "Raman", "gruneisen_parameter": 0.51, "slope_cm-1_per_GPa": 2.5, "kinetic_energy_and_motion": "O 95%; bends PO₄ groups"}, {"frequency_cm-1": 445, "symmetry": "Bu", "allowed_in": "infrared", "gruneisen_parameter": 0.49, "slope_cm-1_per_GPa": 2.5, "kinetic_energy_and_motion": "O 91%; bends PO₄ groups"}, {"frequency_cm-1": 457, "symmetry": "Bg", "allowed_in": "Raman", "gruneisen_parameter": 0.56, "slope_cm-1_per_GPa": 2.9, "kinetic_energy_and_motion": "O 89%; stretches Fe–O"}, {"frequency_cm-1": 464, "symmetry": "Bu", "allowed_in": "infrared", "gruneisen_parameter": 0.83, "slope_cm-1_per_GPa": 4.4, "kinetic_energy_and_motion": "O 92%; bends PO₄ groups"}, {"frequency_cm-1": 485, "symmetry": "Ag", "allowed_in": "Raman", "gruneisen_parameter": 0.97, "slope_cm-1_per_GPa": 5.3, "kinetic_energy_and_motion": "O 95%; bends PO₄ groups"}, {"frequency_cm-1": 520, "symmetry": "Bu", "allowed_in": "infrared", "gruneisen_parameter": 0.27, "slope_cm-1_per_GPa": 1.6, "kinetic_energy_and_motion": "O 83%; bends PO₄ groups"}, {"frequency_cm-1": 521, "symmetry": "Ag", "allowed_in": "Raman", "gruneisen_parameter": 0.35, "slope_cm-1_per_GPa": 2.1, "kinetic_energy_and_motion": "O 89%; bends PO₄ groups"}, {"frequency_cm-1": 527, "symmetry": "Au", "allowed_in": "infrared", "gruneisen_parameter": 0.29, "slope_cm-1_per_GPa": 1.8, "kinetic_energy_and_motion": "O 63%, P 32%; bends PO₄ groups"}, {"frequency_cm-1": 529, "symmetry": "Ag", "allowed_in": "Raman", "gruneisen_parameter": 0.39, "slope_cm-1_per_GPa": 2.4, "kinetic_energy_and_motion": "O 72%, P 24%; bends PO₄ groups"}, {"frequency_cm-1": 534, "symmetry": "Bu", "allowed_in": "infrared", "gruneisen_parameter": 0.9, "slope_cm-1_per_GPa": 5.5, "kinetic_energy_and_motion": "O 84%; bends PO₄ groups"}, {"frequency_cm-1": 539, "symmetry": "Bg", "allowed_in": "Raman", "gruneisen_parameter": 0.29, "slope_cm-1_per_GPa": 1.8, "kinetic_energy_and_motion": "O 68%, P 27%; bends PO₄ groups"}, {"frequency_cm-1": 551, "symmetry": "Bu", "allowed_in": "infrared", "gruneisen_parameter": 0.12, "slope_cm-1_per_GPa": 0.8, "kinetic_energy_and_motion": "O 63%, P 32%; bends PO₄ groups"}, {"frequency_cm-1": 553, "symmetry": "Ag", "allowed_in": "Raman", "gruneisen_parameter": 0.49, "slope_cm-1_per_GPa": 3.1, "kinetic_energy_and_motion": "O 79%, P 19%; bends PO₄ groups"}, {"frequency_cm-1": 564, "symmetry": "Au", "allowed_in": "infrared", "gruneisen_parameter": 0.16, "slope_cm-1_per_GPa": 1.0, "kinetic_energy_and_motion": "O 73%, P 23%; bends PO₄ groups"}, {"frequency_cm-1": 570, "symmetry": "Bg", "allowed_in": "Raman", "gruneisen_parameter": 0.25, "slope_cm-1_per_GPa": 1.6, "kinetic_energy_and_motion": "O 77%, P 20%; bends PO₄ groups"}, {"frequency_cm-1": 577, "symmetry": "Bu", "allowed_in": "infrared", "gruneisen_parameter": 0.12, "slope_cm-1_per_GPa": 0.8, "kinetic_energy_and_motion": "O 64%, P 30%; bends PO₄ groups"}, {"frequency_cm-1": 590, "symmetry": "Ag", "allowed_in": "Raman", "gruneisen_parameter": 0.18, "slope_cm-1_per_GPa": 1.2, "kinetic_energy_and_motion": "O 68%, P 27%; bends PO₄ groups"}, {"frequency_cm-1": 593, "symmetry": "Bg", "allowed_in": "Raman", "gruneisen_parameter": 0.6, "slope_cm-1_per_GPa": 4.0, "kinetic_energy_and_motion": "O 74%, P 26%; bends PO₄ groups"}, {"frequency_cm-1": 597, "symmetry": "Bu", "allowed_in": "infrared", "gruneisen_parameter": 0.77, "slope_cm-1_per_GPa": 5.2, "kinetic_energy_and_motion": "O 78%, P 17%; stretches Fe–O"}, {"frequency_cm-1": 597, "symmetry": "Au", "allowed_in": "infrared", "gruneisen_parameter": 0.79, "slope_cm-1_per_GPa": 5.3, "kinetic_energy_and_motion": "O 70%, P 24%; bends PO₄ groups"}, {"frequency_cm-1": 604, "symmetry": "Ag", "allowed_in": "Raman", "gruneisen_parameter": 0.6, "slope_cm-1_per_GPa": 4.1, "kinetic_energy_and_motion": "O 74%, P 24%; bends PO₄ groups"}, {"frequency_cm-1": 630, "symmetry": "Ag", "allowed_in": "Raman", "gruneisen_parameter": 0.41, "slope_cm-1_per_GPa": 2.9, "kinetic_energy_and_motion": "O 69%, P 27%; bends PO₄ groups"}, {"frequency_cm-1": 639, "symmetry": "Bu", "allowed_in": "infrared", "gruneisen_parameter": 0.42, "slope_cm-1_per_GPa": 3.1, "kinetic_energy_and_motion": "O 72%, P 27%; bends PO₄ groups"}, {"frequency_cm-1": 645, "symmetry": "Bu", "allowed_in": "infrared", "gruneisen_parameter": 0.46, "slope_cm-1_per_GPa": 3.4, "kinetic_energy_and_motion": "O 72%, P 23%; bends PO₄ groups"}, {"frequency_cm-1": 651, "symmetry": "Ag", "allowed_in": "Raman", "gruneisen_parameter": 0.36, "slope_cm-1_per_GPa": 2.6, "kinetic_energy_and_motion": "O 72%, P 22%; bends PO₄ groups"}, {"frequency_cm-1": 660, "symmetry": "Ag", "allowed_in": "Raman", "gruneisen_parameter": 0.79, "slope_cm-1_per_GPa": 5.9, "kinetic_energy_and_motion": "O 83%; stretches Fe–O"}, {"frequency_cm-1": 674, "symmetry": "Bu", "allowed_in": "infrared", "gruneisen_parameter": 0.72, "slope_cm-1_per_GPa": 5.5, "kinetic_energy_and_motion": "O 79%; bends PO₄ groups"}, {"frequency_cm-1": 932, "symmetry": "Bu", "allowed_in": "infrared", "gruneisen_parameter": 0.44, "slope_cm-1_per_GPa": 4.7, "kinetic_energy_and_motion": "O 71%, P 29%; stretches P–O"}, {"frequency_cm-1": 947, "symmetry": "Ag", "allowed_in": "Raman", "gruneisen_parameter": 0.43, "slope_cm-1_per_GPa": 4.6, "kinetic_energy_and_motion": "O 72%, P 27%; stretches P–O"}, {"frequency_cm-1": 968, "symmetry": "Bu", "allowed_in": "infrared", "gruneisen_parameter": 0.33, "slope_cm-1_per_GPa": 3.6, "kinetic_energy_and_motion": "O 73%, P 27%; stretches P–O"}, {"frequency_cm-1": 970, "symmetry": "Au", "allowed_in": "infrared", "gruneisen_parameter": 0.29, "slope_cm-1_per_GPa": 3.2, "kinetic_energy_and_motion": "O 60%, P 39%; stretches P–O antisymmetrically"}, {"frequency_cm-1": 973, "symmetry": "Bg", "allowed_in": "Raman", "gruneisen_parameter": 0.28, "slope_cm-1_per_GPa": 3.1, "kinetic_energy_and_motion": "O 60%, P 40%; stretches P–O antisymmetrically"}, {"frequency_cm-1": 974, "symmetry": "Ag", "allowed_in": "Raman", "gruneisen_parameter": 0.42, "slope_cm-1_per_GPa": 4.7, "kinetic_energy_and_motion": "O 85%; stretches P–O"}, {"frequency_cm-1": 986, "symmetry": "Bu", "allowed_in": "infrared", "gruneisen_parameter": 0.71, "slope_cm-1_per_GPa": 7.9, "kinetic_energy_and_motion": "O 94%; stretches P–O"}, {"frequency_cm-1": 992, "symmetry": "Ag", "allowed_in": "Raman", "gruneisen_parameter": 0.57, "slope_cm-1_per_GPa": 6.5, "kinetic_energy_and_motion": "O 87%; stretches P–O"}, {"frequency_cm-1": 1000, "symmetry": "Bu", "allowed_in": "infrared", "gruneisen_parameter": 0.14, "slope_cm-1_per_GPa": 1.6, "kinetic_energy_and_motion": "O 89%; stretches P–O"}, {"frequency_cm-1": 1007, "symmetry": "Ag", "allowed_in": "Raman", "gruneisen_parameter": 0.41, "slope_cm-1_per_GPa": 4.7, "kinetic_energy_and_motion": "O 70%, P 29%; stretches P–O antisymmetrically"}, {"frequency_cm-1": 1017, "symmetry": "Ag", "allowed_in": "Raman", "gruneisen_parameter": 0.09, "slope_cm-1_per_GPa": 1.1, "kinetic_energy_and_motion": "O 87%; stretches P–O"}, {"frequency_cm-1": 1031, "symmetry": "Bu", "allowed_in": "infrared", "gruneisen_parameter": 0.43, "slope_cm-1_per_GPa": 5.0, "kinetic_energy_and_motion": "O 87%; stretches P–O"}, {"frequency_cm-1": 1036, "symmetry": "Bg", "allowed_in": "Raman", "gruneisen_parameter": 0.53, "slope_cm-1_per_GPa": 6.3, "kinetic_energy_and_motion": "O 59%, P 41%; stretches P–O antisymmetrically"}, {"frequency_cm-1": 1036, "symmetry": "Au", "allowed_in": "infrared", "gruneisen_parameter": 0.55, "slope_cm-1_per_GPa": 6.5, "kinetic_energy_and_motion": "O 59%, P 41%; stretches P–O antisymmetrically"}, {"frequency_cm-1": 1038, "symmetry": "Ag", "allowed_in": "Raman", "gruneisen_parameter": 0.62, "slope_cm-1_per_GPa": 7.3, "kinetic_energy_and_motion": "O 76%, P 23%; stretches P–O"}, {"frequency_cm-1": 1040, "symmetry": "Au", "allowed_in": "infrared", "gruneisen_parameter": 0.75, "slope_cm-1_per_GPa": 8.8, "kinetic_energy_and_motion": "O 58%, P 42%; stretches P–O antisymmetrically"}, {"frequency_cm-1": 1062, "symmetry": "Bu", "allowed_in": "infrared", "gruneisen_parameter": 0.43, "slope_cm-1_per_GPa": 5.2, "kinetic_energy_and_motion": "O 62%, P 38%; stretches P–O antisymmetrically"}, {"frequency_cm-1": 1062, "symmetry": "Bg", "allowed_in": "Raman", "gruneisen_parameter": 0.77, "slope_cm-1_per_GPa": 9.3, "kinetic_energy_and_motion": "O 59%, P 41%; stretches P–O antisymmetrically"}, {"frequency_cm-1": 1080, "symmetry": "Ag", "allowed_in": "Raman", "gruneisen_parameter": 0.33, "slope_cm-1_per_GPa": 4.0, "kinetic_energy_and_motion": "O 63%, P 37%; stretches P–O antisymmetrically"}, {"frequency_cm-1": 1083, "symmetry": "Bu", "allowed_in": "infrared", "gruneisen_parameter": 0.57, "slope_cm-1_per_GPa": 7.0, "kinetic_energy_and_motion": "O 60%, P 40%; stretches P–O antisymmetrically"}, {"frequency_cm-1": 1097, "symmetry": "Bu", "allowed_in": "infrared", "gruneisen_parameter": 0.37, "slope_cm-1_per_GPa": 4.6, "kinetic_energy_and_motion": "O 64%, P 36%; stretches P–O antisymmetrically"}, {"frequency_cm-1": 1105, "symmetry": "Ag", "allowed_in": "Raman", "gruneisen_parameter": 0.6, "slope_cm-1_per_GPa": 7.5, "kinetic_energy_and_motion": "O 61%, P 39%; stretches P–O antisymmetrically"}, {"frequency_cm-1": 1164, "symmetry": "Ag", "allowed_in": "Raman", "gruneisen_parameter": 0.16, "slope_cm-1_per_GPa": 2.2, "kinetic_energy_and_motion": "O 63%, P 37%; stretches P–O antisymmetrically"}, {"frequency_cm-1": 1175, "symmetry": "Bu", "allowed_in": "infrared", "gruneisen_parameter": 0.25, "slope_cm-1_per_GPa": 3.4, "kinetic_energy_and_motion": "O 64%, P 36%; stretches P–O antisymmetrically"}], "bulk_modulus_GPa": 88, "percent_change_of_axes_for_1_percent_of_volume": {"a": 0.62, "b": 0.15, "c": 0.19}}, "structure": {"cell": {"a": 7.594, "b": 6.377, "c": 10.347, "beta": 99.67}, "sites": [["Sr", "2e", 0.3326, 0.25, 0.7983], ["Fe", "2a", 0, 0, 0], ["Fe", "2e", 0.3474, 0.25, 0.1974], ["Fe", "2e", 0.7883, 0.25, 0.44], ["P", "2e", 0.2156, 0.25, 0.4807], ["P", "2e", 0.6857, 0.25, 0.1148], ["P", "2e", 0.7453, 0.25, 0.7626], ["O", "2e", 0.0236, 0.25, 0.4042], ["O", "2e", 0.1228, 0.25, 0.0904], ["O", "2e", 0.3475, 0.25, 0.3861], ["O", "2e", 0.494, 0.25, 0.0395], ["O", "2e", 0.6497, 0.25, 0.2584], ["O", "2e", 0.7973, 0.25, 0.6271], ["O", "2e", 0.9215, 0.25, 0.8662], ["O", "4f", 0.2097, 0.5527, 0.9097], ["O", "4f", 0.2467, 0.0594, 0.5745], ["O", "4f", 0.3686, 0.5613, 0.2119]], "relaxed_in": "r²SCAN+U (U = 2.5 eV on Fe)", "starting_structure": "a measured one from the Crystallography Open Database"}, "ground_state": {"method": "r²SCAN+U", "program": "dft", "energy_above_hull_meV_per_atom": 0, "magnetic_order": "ferrimagnetic", "kind_of_order_is_decided_in_this_method": false}, "notes_on_the_results": {"notes": ["A separate calculation of its harmonic spectrum, by frozen waves, found no imaginary mode at its own wavevectors.", "The remaining notes are on the crystal's structure and ground state.", "The magnetic order is undecided, since the lowest states are too close to rank with confidence."]}, "run_times": {"this_property": ["r²SCAN+U relaxation in a fixed cell, 7 runs (40 atoms, 80 k-points, spin-polarised): from 67 s (4 steps) to 2.6 min (6 steps) on 16 vCPUs (AMD EPYC), summing to 14 min.", "r²SCAN+U finite-difference Γ-point phonons with their ground state, 3 runs (40 atoms, 36 k-points, spin-polarised): 37 to 73 min each on 16 vCPUs (Intel Xeon), summing to 2.6 h.", "Together these used 45 vCPU-hours."]}}